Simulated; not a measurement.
{"formula": "Li2BaGeTeS3", "space_group": "Cm", "property": "Bader charges", "method": {"name": "r²SCAN+rVV10, with Bader's analysis of the density", "program": "our DFT code", "known_error": "In our tests on over 100 crystals, our DFT code's and VASP's mean charges of an element differed by 0.01 e in the median, and by about 0.3 e at most, in perchlorates, where our DFT code's match a calculation with all the electrons."}, "notes": ["A Bader charge is not an oxidation state: in a salt it's usually smaller, and in an alloy it also counts how the atoms share the space.", "Our own script averages the atoms' charges, and gives any maximum of the density on a bond between two like atoms of a non-metal or metalloid to those atoms.", "The values leave out spin–orbit coupling.", "The remaining notes are on the crystal's structure and ground state.", "The gap in r²SCAN+rVV10 is typically 20 to 30% too narrow, by our tests."], "structure": {"cell": {"a": 8.335, "b": 9.356, "c": 6.422, "beta": 128.53}, "sites": [["Li", "4b", 0, 0.2282, 0], ["Ba", "2a", 0.4902, 0, 0.5277], ["Ge", "2a", 0.9379, 0, 0.46], ["Te", "2a", 0.3093, 0, 0.8905], ["S", "2a", 0.9265, 0, 0.105], ["S", "4b", 0.2931, 0.3063, 0.4779]], "relaxed_in": "r²SCAN+rVV10", "starting_structure": "a calculated one from the Open Quantum Materials Database"}, "values": {"mean_charges_e": {"Li": 0.89, "Ba": 1.48, "Ge": 1.22, "Te": -0.94, "S": -1.18}, "mean_basin_volumes_Å3": {"Li": 4.1, "Ba": 26.9, "Ge": 13.9, "Te": 46.0, "S": 33.6}}, "ground_state": {"method": "r²SCAN+rVV10", "program": "our DFT code", "energy_above_hull_meV_per_atom": 31, "magnetic_order": "none"}, "run_times": {"this_property": ["Our DFT code, r²SCAN+rVV10 single point with Bader charges (8 atoms, 192 k-points): 42 s on 4 vCPUs (Intel Xeon)."]}}